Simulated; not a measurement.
{"formula": "K4AuICl2", "space_group": "P2/m", "property": "refractive index and optical absorption", "method": {"name": "r²SCAN+rVV10 by independent particles, moved to HSE06's gap, without excitons, local fields, phonons or spin–orbit coupling", "program": "dft", "known_error": "In our tests on 54 crystals with direct gaps over 1.2 eV, it missed the refractive index measured below the gap by 3% on average, while Abbe numbers were about a quarter too high, and absorption near the edge was often only half the measured."}, "notes": ["If p, d or f levels of Au and I form a band edge, spin–orbit coupling mixes them, which can shrink the spread between polarisations.", "The onsets share the error of HSE06's gap. In our tests on 150 semiconductors to which it gave 1 to 4 eV, HSE06 missed the measured gap by 0.3 eV on average, and was up to about 1 eV too narrow in ionic ones.", "Coordinates of k are in the reciprocal axes of the conventional cell.", "The remaining notes are on the crystal's structure and ground state.", "In our tests on compounds of Rh, Ir, Pd, Pt or Au with oxygen or a halogen, the gap in r²SCAN+rVV10 was typically 30 to 50% narrower than HSE06's, which may itself be too wide.", "With spin–orbit coupling a gap in r²SCAN+rVV10 is usually too narrow, so it needn't be nearer the real one than the gap without."], "caution": "Some of these results are doubtful; see the notes after them.", "values": {"refractive_index_at_long_wavelengths": 1.79, "electronic_permittivity": 3.19, "refractive_index_at_589_nm": 1.86, "refractive_index_at_589_nm_by_polarisation": {"perpendicular to the ab plane": 1.84, "along a": 1.86, "along b": 1.88}, "birefringence_at_long_wavelengths": 0.021, "birefringence_at_589_nm": 0.039, "abbe_number": 15, "onset_of_direct_absorption_at_1_per_μm_eV": 3.64, "onset_above_band_gap_eV": 0.0, "onset_of_direct_absorption_at_10_per_μm_eV": 4.01, "direct_absorption_at_589_nm_per_μm": 0, "efficiency_of_an_ideal_solar_cell_0.5_μm_thick_by_direct_absorption_percent": 0.7}, "structure": {"cell": {"a": 7.924, "b": 4.581, "c": 8.078, "beta": 109.14}, "sites": [["K", "2m", 0.2351, 0, 0.7235], ["K", "2n", 0.2511, 0.5, 0.2713], ["Au", "1a", 0, 0, 0], ["I", "1e", 0.5, 0.5, 0], ["Cl", "1f", 0, 0.5, 0.5], ["Cl", "1g", 0.5, 0, 0.5]], "relaxed_in": "r²SCAN+rVV10", "starting_structure": "a calculated one from the Alexandria database"}, "ground_state": {"method": "r²SCAN+rVV10", "program": "dft", "energy_above_hull_meV_per_atom": 51, "magnetic_order": "none"}, "notes_on_the_results": {"notes": ["Every transition is moved up by 0.23 eV, which makes the least direct gap 3.64 eV, as in HSE06. That is also its band gap.", "The transition across r²SCAN+rVV10's least direct gap, at the zone-boundary point k = (0, 0.5, 0), is allowed: its Kane energy 2|p|²/m is 3.09 eV, as a mean over polarisations.", "Some polarisation reaches 1 per μm at 3.64 eV, and at 4.17 eV all of them do, a spread of 0.53 eV. The first polarisation lies along b and the last at 43° from c, 90° apart.", "Up to 11 eV, the mean ε₂, smoothed by 0.1 eV, has peaks of 4.2 at 4.9 eV, 2.2 at 7.0 eV, 2.6 at 8.0 eV and 2.9 at 9.5 eV.", "Spin–orbit coupling, which is left out, narrows the least direct gap by 0.08 eV, and may move the onsets by as much."]}, "run_times": {"this_property": ["HSE06 single point with band energies (8 atoms, 16 k-points, bands at 2 k-points): 9 s on 16 vCPUs (Intel Xeon).", "r²SCAN+rVV10 single point with independent-particle optics (8 atoms, 54 k-points, 91 bands, k·p interpolation between the k-points): 38 s on 4 vCPUs (AMD EPYC).", "r²SCAN+rVV10 single point with independent-particle optics (8 atoms, 54 k-points, 1 k-point for the optics, 20 empty bands): 37 s on 4 vCPUs (Intel Xeon).", "Together these used 7.4 vCPU-minutes."]}}